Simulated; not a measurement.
{"property": "capture of carriers at a defect's level", "host": "wurtzite AlN", "formula": "AlN", "space_group": "P6_3mc", "defect": "B on a site of Al next to an interstitial N", "symbol": "B_Al–N_i", "level": "(+1/0)", "series": ["Capture at the levels of B_Al–N_i in wurtzite AlN", "Capture at the (+1/0) level of B_Al in wurtzite AlN, alone and with a neighbouring defect", "Capture at the (+1/0) level of N_i in wurtzite AlN, alone and with a neighbouring defect"], "method": "Every value is calculated by DFT, and not measured, in our plane-wave PAW DFT code. Each is under its method's name: the screened hybrid HSE06; DD-r²SCAN, which is r²SCAN with a share of 1/ε∞ = 0.236 of unscreened exact exchange; the middle-range hybrid HISS; or plain r²SCAN, whose gap is too narrow. The cell has 160 sites, on r²SCAN's lattice, with one mean-value k-point and smooth cutoffs centred on 480 eV (HSE06 and HISS) and 510 eV (DD-r²SCAN and r²SCAN). Each charge's start came from a search of many sites, shapes and spins in r²SCAN and HSE06, on an earlier build. HSE06 relaxed those starts. To find two states that a downhill path joins, one charge's structure is then given the other charge and relaxed. Each method relaxed both states at those spins, and followed each along the line through the minima, with closed shells kept unpolarised. Lower electronic states were searched for at both minima's structures, and not at the other points. The points take a looser SCF tolerance than the default, which moved a test's energy by under 0.2 meV. Where the carrier leaves its orbital on the defect, the difference of the two curves is extended as a straight line. Levels have Kumagai and Oba's correction (Phys. Rev. B 89, 195205), and count from that method's own band edges. The ions beyond the cell are added, as a second vibration that a point charge displaces, to the relaxation energies, Huang–Rhys factors, light, barriers and cross-sections. Cross-sections follow Alkauskas, Yan and Van de Walle (Phys. Rev. B 90, 075202), on each method's anharmonic curves. All take HSE06's electron–phonon coupling with the bands within 26 meV of the edge, uncorrected for the cell's charge, and a point charge's Sommerfeld factor at HSE06's harmonic mean mass. That analysis is by our own code. There is no spin–orbit coupling, dispersion term, vibrational entropy or narrowing of the gap by vibrations.", "lab_check": {"result": "This kind missed most of the marks that were set before it was compared with measurements. Only its levels passed. The figures are HSE06's, mostly for Si, Ge and GaN, and no gate oxide or silicon nitride was checked.", "levels": "Passed in HSE06 and DD-r²SCAN, and missed in the other two. 55 of 57 were found, and missed by 0.13 eV on average (10% of the gap), and by up to 0.67. DD-r²SCAN's missed by 0.13, HISS's by 0.18 and r²SCAN's by 0.28. Differences within a host missed by 0.14 eV, which is 90% of their mean size, though those over 0.2 eV had the right sign in 93% of pairs. The only three in oxides (Ga₂O₃ and ZnO) were all about 0.4 eV too shallow (34 to 71% of their depth). HSE06's gaps of GaN and AlN are 8% too narrow, and the other hybrids' 5 to 16% too wide. Oxides' gaps may be further off.", "relaxation_energies": "Missed. 20 were too large by 0.17 eV on average (53% of the measured mean), as an offset and not a factor, and the other hybrids' were larger still. In GaN about 0.07 eV of that comes from how the measured ones are defined. Changes within a host were good to 28%, and those over 0.1 eV had the right sign in 96% of pairs. Ten phonon energies were 37% too low, largely as they leave out the ions beyond the cell.", "light": "Missed. All 16 energies were too low, by 0.45 eV on average (17%; DD-r²SCAN's missed by 12% and HISS's by 11%) and by up to 1.3 in ZnO, though changes over 0.2 eV within a host all had the right sign. Ten widths in GaN were within 11% on average, but their order was unreliable.", "cross_sections": "Missed badly. 30 of 44 got a value. The 16 that release under three times their relaxation energy were off by a median factor of 10, and by up to 10⁵. The other 14 were off by a median factor of about 6,000, and by up to 10¹⁰ or more, nearly all too low, as were all 7 at attractive centres.", "barriers": "Missed. The cross-sections' own had a value for only 11, which missed by 0.02 eV on average, or as much as their size. Of the 16 classical barriers on the curves, 8 were under 0.1 eV, and the rest were 0.12 to 2.3 eV. So a high barrier or a small cross-section here doesn't show that the real capture is slow."}, "known_error": "A random sample, of 69 levels of 25 defects, was repeated in HSE06 in a cell about twice as large, at one k-point. In gaps over 2 eV the levels moved by 0.3% of the gap on average, the relaxation energies by 1.5% of their mean and the barriers by 5% of theirs. In narrower gaps those were 1.3%, 7% and 27%, the last mostly in a few cases. Cross-sections typically moved under twofold, but at worst by over 10⁵ (in Ge). By the later, fuller set of those repeats, about one in nine distances between the minima, and one in seven Huang–Rhys factors, moved by 10% or more. Searching 26 crossings in all coordinates changed their barriers by about 20% of their mean, and lowered 5 by over 0.1 eV. In a small cell, VASP's HSE06 repeated 172 sums of the two relaxation energies to 0.3% of their mean in the wider gaps, and to 0.5% in the narrower. In one more it ended in another electronic state, and was 55% higher. A barrier that rests on an extended curve is rough. Searching 61 defects again, with three times the random moves, found a lower state at 7 of their 183 stable charges (4%).", "definitions": "Q is the mass-weighted distance along the straight line from the higher charge's minimum (x = 0) to the lower's (x = 1). A charge's relaxation energy is its energy at the other's structure above its own minimum. Its phonon energy is from the cell's curvature along Q about that minimum, and its Huang–Rhys factor counts the phonons in its relaxation. A barrier on the curves is the least classical energy at which the two states meet, with the carrier at its band's edge. Tunnelling or a crossing off the line can make a real activation energy far lower, and a repulsive centre's field adds to it. Marcus's is (released − λ)²/4λ, for the mean relaxation energy λ, where the two are within twofold. A capture is inverted if it releases more than the final charge's relaxation energy. Light's energies are vertical ones, between the level and that band's edge. They're given where they lie in the gap and both charges keep the carrier on the defect, and don't show that it glows. A width is at half height, for a Gaussian. It takes one vibration along the line for all those in the cell, and so is narrower than they would give wherever soft and stiff ones both take part. A cross-section is for direct capture by many phonons alone, into one final structure, and is the coefficient over √(3kT/m), with the density-of-states mass. It leaves out capture through excited or hydrogen-like states, other vibrations, Auger capture and light, so a real one can be far larger. The carrier is taken to be in its band, though many oxides trap holes by themselves. A host's atom between the sites, with an empty site beside it, has sometimes just swung aside by about 1 Å, with its bonds whole. A small v is a vacancy.", "notes_with_values_in_HSE06_unless_they_name_another_method": ["Some of these results are doubtful; see the notes after them."], "band_gap_eV": {"HSE06": 5.59, "DD-r²SCAN": 6.65, "HISS": 6.62, "r²SCAN": 4.91}, "level_above_valence_band_eV": {"HSE06": 1.62, "DD-r²SCAN": 2.17, "HISS": 2.07, "r²SCAN": 1.12}, "distance_between_the_minima_u½Å": {"HSE06": 3.64, "DD-r²SCAN": 3.72, "HISS": 3.7, "r²SCAN": 3.61}, "longest_move_of_an_atom_Å": {"HSE06": 0.56, "DD-r²SCAN": 0.57, "HISS": 0.57, "r²SCAN": 0.57}, "part_of_each_relaxation_energy_from_ions_beyond_the_cell_eV": 0.2, "states": [{"charge": 1, "net_spin_μB": 2, "structure_in_HSE06": "One B lies 0.32 Å from a 4-fold site of Al, with 4 N at 1.61 to 1.63 Å. One N lies 0.74 Å from a 4-fold site of N, with 1 N at 1.26 Å, 1 B at 1.61 Å and 1 Al at 2.00 Å. Those two atoms are 1.61 Å apart.", "relaxation_energy_eV": {"HSE06": 1.39, "DD-r²SCAN": 1.53, "HISS": 1.62, "r²SCAN": 1.21}, "phonon_energy_meV": {"HSE06": 39, "DD-r²SCAN": 41, "HISS": 41, "r²SCAN": 39}, "Huang_Rhys_factor": {"HSE06": 32.0, "DD-r²SCAN": 34.0, "HISS": 36.0, "r²SCAN": 28.0}}, {"charge": 0, "net_spin_μB": 1, "structure_in_HSE06": "One B lies 0.36 Å from a 4-fold site of Al, with 4 N at 1.50 to 1.64 Å. One N lies between the sites, with 1 N at 1.35 Å, 1 B at 1.50 Å and 3 Al at 2.07 to 2.29 Å. Those two atoms are 1.50 Å apart.", "relaxation_energy_eV": {"HSE06": 1.3, "DD-r²SCAN": 1.34, "HISS": 1.39, "r²SCAN": 1.22}, "phonon_energy_meV": {"HSE06": 56, "DD-r²SCAN": 57, "HISS": 58, "r²SCAN": 54}, "Huang_Rhys_factor": {"HSE06": 21.0, "DD-r²SCAN": 22.0, "HISS": 22.0, "r²SCAN": 21.0}}], "electron_capture": {"reaction": "B_Al–N_i(+1) + e⁻ → B_Al–N_i(0)", "centre": "attractive", "energy_released_eV": {"HSE06": 3.97, "DD-r²SCAN": 4.48, "HISS": 4.55, "r²SCAN": 3.78}, "barrier_on_the_curves_eV": {"HSE06": "not found, as the level stops moving", "DD-r²SCAN": "not found, as the level stops moving", "HISS": "not found, as the level stops moving", "r²SCAN": "not found, as the level stops moving"}, "Marcus's_barrier_eV": {"HSE06": 1.29, "DD-r²SCAN": 1.61, "HISS": 1.54, "r²SCAN": 1.36}, "emitted_light_eV": {"HSE06": 2.67, "DD-r²SCAN": 3.14, "HISS": 3.16, "r²SCAN": 2.57}, "absorbed_light_that_frees_the_carrier_eV": {"HSE06": 5.36, "DD-r²SCAN": 6.01, "HISS": 6.17}, "no_cross_section": "The curves give none."}, "hole_capture": {"reaction": "B_Al–N_i(0) + h⁺ → B_Al–N_i(+1)", "centre": "neutral", "energy_released_eV": {"HSE06": 1.62, "DD-r²SCAN": 2.17, "HISS": 2.07, "r²SCAN": 1.12}, "barrier_rests_on_an_extended_curve_in": "HSE06, DD-r²SCAN and HISS", "barrier_on_the_curves_eV": {"HSE06": 0.02, "HISS": 0.06, "r²SCAN": 0.0}, "Marcus's_barrier_eV": {"HSE06": 0.01, "DD-r²SCAN": 0.09, "HISS": 0.05, "r²SCAN": 0.0}, "emitted_light_eV": {"HSE06": 0.23, "DD-r²SCAN": 0.64, "HISS": 0.45}, "absorbed_light_that_frees_the_carrier_eV": {"HSE06": 2.92, "DD-r²SCAN": 3.51, "HISS": 3.46, "r²SCAN": 2.34}, "direct_multiphonon_cross_section_at_300_K_cm²": {"HSE06": 4.5e-16, "DD-r²SCAN": 4.6e-17, "HISS": 1.8e-16, "r²SCAN": 7.5e-16}, "its_range_among_the_hybrids_in_decades": 1.0, "in_HSE06": {"coupling_eV_per_u½Å": 0.0044, "coupling_taken_at": "B_Al–N_i(+1)", "Sommerfeld_factor_at_300_K": 1.0, "coefficient_at_300_K_cm³_per_s": 4.2e-09, "cross_section_cm²": {"150 K": 6.2e-16, "450 K": 3.7e-16}, "its_activation_energy_near_300_K_eV": -0.01}}, "agreement_between_methods": {"the_level_lies": {"in the gap's lower half": "HSE06, DD-r²SCAN, HISS and r²SCAN"}, "the_electron's_capture_is": {"inverted": "HSE06, DD-r²SCAN, HISS and r²SCAN"}, "the_hole's_capture_is": {"inverted": "HSE06, DD-r²SCAN and HISS", "not inverted": "r²SCAN"}, "range_of_λ_among_the_hybrids_as_percent_of_its_mean": 11}, "atoms_in_HSE06": {"orbital_that_takes_the_carrier": "By Löwdin's projections at x = 0.4 and one k-point, which can make like atoms differ, it has 37% on N2 (mostly p), 31% on N1 (mostly p) and 5% on B1 (mostly p), and 2% on the half of the atoms that is furthest from the defect.", "bonds_and_near_distances_that_change_most_Å_from_+1_to_0": ["Al3–N1 2.687 → 2.072", "Al1–N2 2.442 → 1.939", "Al2–N1 2.664 → 2.288", "Al1–N1 2.004 → 2.291", "Al3–N6 1.912 → 2.042", "N1–B1 1.614 → 1.504"], "columns": "atom | place at x = 0, in Å from the defect's middle | move to x = 1, in Å | moments at x = 0 and 1, in μB | Bader charges likewise", "nearest_atoms": ["B1 | 0.60 -0.51 0.18 | -0.01 -0.09 0.04 | 0.07 0.03 | 2.20 2.19", "N1 | -0.60 0.51 -0.18 | -0.12 -0.36 0.41 | 0.74 0.49 | -0.88 -1.12", "N2 | -1.59 0.24 -0.92 | 0.09 0.36 0.14 | 0.70 0.23 | -0.95 -1.46", "N3 | 1.81 0.32 -0.46 | -0.04 -0.01 -0.01 | 0.04 0.02 | -2.37 -2.38", "N4 | 0.43 -0.48 1.78 | 0.14 -0.11 0.08 | 0.04 0.01 | -2.38 -2.36", "N5 | 0.36 -1.99 -0.46 | 0.04 -0.09 0.00 | 0.01 0.02 | -2.38 -2.38", "Al1 | -1.16 2.41 0.11 | -0.14 -0.05 -0.09 | 0.04 0.03 | 2.48 2.49", "Al2 | -3.02 -0.57 0.04 | 0.10 0.12 -0.01 | 0.06 0.03 | 2.48 2.49", "Al3 | -1.17 0.43 2.44 | 0.05 -0.04 -0.19 | 0.01 0.01 | 2.48 2.49", "N6 | -1.20 0.43 4.35 | 0.01 0.00 -0.06 | 0.00 0.00 | -2.47 -2.46"]}, "curves_in_HSE06": {"columns": "x | Q in u½Å | the cell's energy in eV above its own minimum, of B_Al–N_i(+1) | of B_Al–N_i(0). Brackets mark a point that the curve leaves out, as one charge's electrons are changing their state there or before it, and a dash one that wasn't obtained.", "points": ["-0.80 | -2.92 | 2.580 | 3.873", "-0.60 | -2.20 | 1.402 | 2.643", "-0.42 | -1.51 | 0.615 | 1.817", "-0.30 | -1.08 | 0.290 | 1.471", "0.00 | 0.00 | 0.000 | 1.101", "0.20 | 0.73 | 0.074 | 1.025", "0.40 | 1.46 | 0.222 | 0.857", "0.60 | 2.18 | 0.407 | 0.529", "0.80 | 2.91 | 0.695 | 0.169", "1.00 | 3.64 | 1.189 | 0.000", "1.19 | 4.34 | (1.906) | 0.211", "1.32 | 4.80 | (2.475) | 0.619", "1.47 | 5.34 | – | 1.418", "1.62 | 5.88 | – | 2.622"]}, "host_crystal": {"primitive_cell_Å": ["3.1071 0.0000 0.0000", "-1.5536 2.6908 0.0000", "0.0000 0.0000 4.9789"], "supercell_matrix": [[-4, 0, 0], [1, -2, 2], [2, 5, 0]], "nearest_image_Å": 12.4, "means_over_directions_in_r²SCAN": {"optical_permittivity": 4.24, "static_permittivity": 8.23, "mean_longitudinal_optical_phonon_meV": 113}, "masses_of_one_band_and_valley_in_HSE06": {"electron": {"density_of_states": 0.3, "harmonic_mean": 0.3}, "hole": {"density_of_states": 1.6, "harmonic_mean": 0.64}}}, "notes_on_the_results": {"notes_with_values_in_HSE06_unless_they_name_another_method": ["In the search for starts B_Al–N_i(+1) had another spin within 0.1 eV, so its spin is undecided.", "In HSE06, DD-r²SCAN, HISS and r²SCAN the level stops moving along the line before it reaches the conduction band. An excited state, which an extended curve may follow, or other motions could still take it there, so this doesn't show that electrons are captured slowly."]}, "run_times": ["HSE06 relaxation and search for lower electronic states in our DFT code, 3 runs (161 atoms): 17 to 27 s each on one H100.", "HSE06 in our DFT code: both charges' relaxations, the points of both curves, and the searches for lower electronic states (161 atoms): 246 s on one H100.", "HSE06 relaxation of the perfect supercell, and band edges in the primitive cell, in our DFT code (160 atoms): 16 s on one H200.", "HSE06 electron–phonon couplings with the band edges in our DFT code (161 atoms): 97 s on one H100.", "DD-r²SCAN in our DFT code: both charges' relaxations, the points of both curves, and the searches for lower electronic states (161 atoms): 204 s on one H100.", "DD-r²SCAN relaxation of the perfect supercell, and band edges in the primitive cell, in our DFT code (160 atoms): 17 s on one H200.", "HISS in our DFT code: both charges' relaxations, the points of both curves, and the searches for lower electronic states (161 atoms): 248 s on one H100.", "HISS relaxation of the perfect supercell, and band edges in the primitive cell, in our DFT code (160 atoms): 34 s on one H200.", "r²SCAN in our DFT code: both charges' relaxations, the points of both curves, and the searches for lower electronic states (161 atoms): 580 s on 32 vCPUs (Intel Xeon 6975P-C).", "r²SCAN relaxation of the perfect supercell, and band edges in the primitive cell, in our DFT code (160 atoms): 12 s on one H200."]}